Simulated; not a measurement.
{"formula": "K2Y2NpO6", "space_group": "C2/m", "property": "relaxed structure and formation energy", "method": {"name": "r²SCAN", "program": "dft", "known_error": "On compounds of Pa to Cm in our tests, with or without rVV10, it missed over 50 measured formation enthalpies by 0.07 to 0.08 eV per atom and 147 volumes by 2.2% on average."}, "notes": ["A learned potential took the relaxation's first steps, and DFT finished it. No distortion of lower symmetry was looked for, except any that an order of spins or orbitals brings, so the crystal may be unstable against one.", "The values with spin–orbit coupling rest on a further run, with no atom moved and the spins started along c. All the others leave it out. With Pa to Cm we haven't tested the coupling's effect on the formation energy against measurement, and it can differ much between functionals and between programs.", "The hull is built from a list of measured and predicted phases of these elements, in the same method. Most of those were relaxed by a learned potential and then loosely by DFT, which in a few left the potential's cell as it was.", "In our tests the cohesive energies of 22 transition metals missed by 0.4 eV per atom on average, and a compound carries its elements' errors in proportion.", "In our tests the cohesive energies of Th to Cm missed by up to 1 eV per atom.", "A label such as O1 counts that element's sites, in the structure's order.", "The formation energy is relative to bcc K, hcp Y (ferromagnetic in r²SCAN, unlike the real metal; the moments lower that metal by about 40 meV per Y atom), α-Np and O₂ molecules.", "Our list of phases has no other structure of this formula, so none was compared.", "A partly filled 5f shell has several states in r²SCAN, and a calculation can end in one that is up to 0.1 eV per atom above the lowest, with another gap and another ranking of the magnetic orders.", "The moments on neptunium are the spins alone, without the orbital moment, which opposes the spin and is usually as large or larger. The real moments on neptunium, and their order, may be quite different, or they may vanish.", "Neptunium has no stable isotope, so this crystal is radioactive.", "Its gap is called direct or indirect in the zone of the magnetic cell, which is twice as large as the crystal's primitive cell and folds its bands. r²SCAN puts the filled 5f levels of neptunium too high and the empty ones too low, so the real gap may be much wider than r²SCAN's, as it was by 1.5 to 2 eV in our tests of three dioxides.", "With spin–orbit coupling a gap in r²SCAN is usually too narrow, so it needn't be nearer the real one than the gap without.", "r²SCAN can choose the wrong magnetic order, or give one to a crystal that really has none."], "caution": "Some of these results are doubtful; see the notes after them.", "values": {"formation_energy_eV_per_atom": -3.146, "energy_above_hull_meV_per_atom": 53, "cohesive_energy_eV_per_atom": 6.0, "band_gap_eV": 1.61, "gap_is_direct": false, "least_direct_gap_eV": 1.63, "density_g_per_cm3": 4.97, "volume_Å3_per_atom": 17.9, "magnetic_order": "antiferromagnetic", "kind_of_order_is_decided_in_this_method": false, "net_moment_μB_per_formula_unit": 0.0, "formation_energy_with_spin_orbit_eV_per_atom": -3.146, "band_gap_with_spin_orbit_eV": 1.47, "dimensions_of_bonding": 3, "is_polar": false, "nearest_neighbours_Å": {"Np–O": 2.22, "Y–O": 2.26, "K–O": 2.84}, "neighbours": {"K": "6 O (2 at 2.84, 2 at 2.85 and 2 at 2.86 Å)", "Y": "6 O (2 at 2.26, 2 at 2.30 and 2 at 2.32 Å) [YO₆ octahedron, angles 80 to 101°]", "Np": "6 O (2 at 2.22 and 4 at 2.28 Å) [NpO₆ octahedron, angles 80 to 100°]", "O1": "1 Np at 2.22 Å, 2 Y at 2.30 Å and 2 K at 2.86 Å", "O2": "2 Y at 2.26 and 2.32 Å, 1 Np at 2.28 Å and 2 K at 2.84 and 2.85 Å"}, "shortest_distances_of_other_pairs_Å": {"K–K": 3.44, "Y–Y": 3.44, "Y–Np": 3.47, "K–Y": 3.72, "K–Np": 3.75}, "lowest_mixture_of_other_formulas": [{"formula": "KYO2", "space_group": "R-3m", "share_of_atoms": 0.727, "formation_energy_eV_per_atom": -3.015, "structure_is_from": "the Materials Project"}, {"formula": "NpO2", "space_group": "Fm-3m", "share_of_atoms": 0.273, "formation_energy_eV_per_atom": -3.689, "structure_is_from": "the Materials Project"}], "energy_above_that_mixture_meV_per_atom": 53}, "structure": {"cell": {"a": 6.02, "b": 10.409, "c": 6.605, "beta": 107.91}, "sites": [["K", "4g", 0, 0.1702, 0], ["Y", "4h", 0, 0.3346, 0.5], ["Np", "2c", 0, 0, 0.5], ["O", "4i", 0.2631, 0, 0.3261], ["O", "8j", 0.2196, 0.1686, 0.6745]], "relaxed_in": "r²SCAN", "before_relaxation": {"source": "a calculated one from the Alexandria database", "space_group": "C2/m", "cell": {"a": 6.035, "b": 10.461, "c": 6.681, "beta": 107.47}, "sites": [["K", "4g", 0, 0.1689, 0], ["Y", "4h", 0, 0.3339, 0.5], ["Np", "2c", 0, 0, 0.5], ["O", "4i", 0.2595, 0, 0.3279], ["O", "8j", 0.2176, 0.1674, 0.6746]]}}, "notes_on_the_results": {"notes": ["Through its 6 O, Y shares edges with 3 Y and 3 Np. Through its 6 O, Np shares edges with 6 Y. That count leaves out K.", "Its orders lie further apart than couplings of spins could put them, mostly by their fillings of the 5f orbitals, so the order is in doubt."]}, "run_times": {"relaxation_and_ground_state": ["The learned potential PET-OMat, first guess at the structure, which DFT may not use (11 atoms): 11 s on 4 vCPUs (AMD EPYC).", "r²SCAN single point, 6 runs: from 7 s (11 atoms, 48 k-points, light settings) to 30 s (22 atoms, 24 k-points, spin-polarised, light settings) on 4 vCPUs (AMD EPYC), summing to 92 s.", "r²SCAN single point, 6 runs (spin-polarised): from 12 s (22 atoms, 30 k-points, light settings) to 4.6 min (22 atoms, 100 k-points) on 16 vCPUs, summing to 7.2 min.", "r²SCAN relaxation, 2 runs (spin-polarised): 41 s (11 atoms, 48 k-points, 8 steps) and 2.6 min (22 atoms, 100 k-points, 4 steps) on 16 vCPUs (AMD EPYC).", "r²SCAN single point with band energies, 4 runs (22 atoms, spin-polarised): from 2.0 min (18 k-points, bands at 12 k-points) to 4.5 min (100 k-points, bands at 52 k-points) on 16 vCPUs (Intel Xeon), summing to 14 min.", "r²SCAN+SOC single point with band energies, 2 runs (22 atoms, 18 k-points): 2.5 min (bands at 12 k-points) and 15 min (with a search for the band edges over many further k-points) on 16 vCPUs (AMD EPYC).", "Together these used 11 vCPU-hours."]}}